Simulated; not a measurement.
{"formula": "SrPd4Ga2", "space_group": "P4_2/mnm", "property": "electric field gradients and quadrupole couplings", "method": {"name": "r²SCAN", "program": "our DFT code", "known_error": "In our tests on 74 crystals, 83 quadrupole couplings of various elements lay typically 10% from the measured ones, and within 25% four times in five, though small ones can be far off."}, "notes": ["The gradients are for atoms at rest. Vzz is the tensor's principal value of largest size. A coupling is the size of eQVzz/h, for the isotope's tabulated quadrupole moment Q (Stone, IAEA, INDC(NDS)-0833, 2021).", "The gradient at Pd is what is left of large parts that cancel. In our repeats of gradients over 0.3 × 10²¹ V/m² that passed our other checks, our DFT code's and VASP's sizes differed by over a quarter at 3 of 36 sites of Pd and 12 of 55 of Pt."], "caution": "Some of these results are doubtful; see the notes after them.", "values": {"sites": {"Sr": {"Vzz_1e21_V_per_m2": -1.51, "asymmetry": 0.96, "isotope": "87Sr", "quadrupole_coupling_size_MHz": 11.2, "highest_NQR_line_MHz": 1.71}, "Pd": {"Vzz_1e21_V_per_m2": -4.92, "asymmetry": 0.39, "isotope": "105Pd", "quadrupole_coupling_size_MHz": 78.5, "highest_NQR_line_MHz": 22.9}, "Ga": {"Vzz_1e21_V_per_m2": 7.67, "asymmetry": 0.1, "Vzz_axis": "at right angles to c", "isotope": "69Ga", "quadrupole_coupling_size_MHz": 31.7, "highest_NQR_line_MHz": 15.9}}}, "structure": {"cell": {"a": 7.915, "c": 3.971}, "sites": [["Sr", "2a", 0, 0, 0], ["Pd", "8i", 0.1637, 0.5814, 0], ["Ga", "4f", 0.2739, 0.2739, 0]], "relaxed_in": "r²SCAN", "starting_structure": "a calculated one from the Alexandria database"}, "ground_state": {"method": "r²SCAN", "program": "our DFT code", "energy_above_hull_meV_per_atom": 53, "magnetic_order": "none"}, "notes_on_the_results": {"notes": ["Among the atoms of Ga, Vzz lies along 2 different directions.", "By Löwdin's projections, Ga's p orbital along the axis of Vzz holds 0.64 electrons, and the two across it 0.74 each on average. These counts move charge from anions to cations, so they compare only between sites with like neighbours, and to about 0.03 electron. In our tests an imbalance of under 0.2 electron followed the gradient poorly.", "At Sr and Pd, a coarser mesh of k-points may change the gradient by up to a quarter, or by 0.04 × 10²¹ V/m² where it is small.", "Where the asymmetry is near 1, Vzz's sign and axis say little."]}, "run_times": {"this_property": ["Our DFT code, r²SCAN single point with electric field gradients (14 atoms, 704 k-points): 22 s on 16 vCPUs (Intel Xeon).", "Our DFT code, r²SCAN single point with electric field gradients (14 atoms, 350 k-points): 51 s on 4 vCPUs (Intel Xeon).", "Our DFT code, r²SCAN single point (14 atoms, 350 k-points): 74 s on 4 vCPUs (Intel Xeon).", "Together these used 14 vCPU-minutes."]}}